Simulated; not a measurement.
{"formula": "Ca2NiCuN", "space_group": "P4/mmm", "property": "optical response and colour of a metal", "method": {"name": "r²SCAN", "program": "dft", "known_error": "In our tests on 21 metals, its reflectance near 633 nm missed the measured one by 4 percentage points in the median, but by 19 to 28 in copper, TiN and AuAl₂, and in an earlier test by 38 in VN."}, "notes": ["The spectrum is that of independent particles, without local fields or spin–orbit coupling. The free electrons' damping isn't calculated, but taken as 0.1 eV. The transitions between bands are smeared by 0.1 eV, and their lifetimes, which would smooth peaks and dips, are left out.", "A reflectance is a flat surface's at normal incidence, and the colour is that of its mirror reflection in daylight. They and ε are means over polarisations. The film is free-standing and has that mean ε, and the sunlight is AM1.5G. The sphere is far smaller than the wavelength, and a value for a range is a mean over photon energy.", "r²SCAN puts the filled d bands of Cu too high, so any transitions from them begin too low, in a true metal by some tenths of an eV. These are the figures of the magnetic order that is given, and can change much with that order. The plasma energy and colour can be far off if the moments are false.", "The lowest plasmon is taken as the first energy at which ε₁ rises through zero with an ε₂ under 2, or under 5 if that zero is sharp. The strongest peak of energy loss can lie far higher."], "caution": "The crystal's structure or ground state is in some doubt; see the notes after the results.", "structure": {"cell": {"a": 4.935, "c": 3.576}, "sites": [["Ca", "2e", 0, 0.5, 0.5], ["Ni", "1a", 0, 0, 0], ["Cu", "1c", 0.5, 0.5, 0], ["N", "1b", 0, 0, 0.5]], "relaxed_in": "r²SCAN", "starting_structure": "a calculated one from the Alexandria database"}, "values": {"unscreened_plasma_energy_of_free_electrons_eV": 3.23, "least_unscreened_plasma_energy_over_polarisations_eV": 2.59, "polarisation_of_plasmon_and_onset": "along c", "lowest_plasmon_eV": 6.49, "interband_onset_eV": null, "reflectance_percent": {"450 nm": 48, "550 nm": 47, "633 nm": 50, "650 nm": 51}, "permittivity_at_633_nm": {"ε1": 2.2, "ε2": 12}, "interband_ε2": {"0.5 eV": 32, "0.75 eV": 25, "1 eV": 16, "1.25 eV": 12, "1.5 eV": 13, "2 eV": 12, "3 eV": 7.4, "5 eV": 3.4}, "colour_CIELAB": {"L*": 75, "a*": 2, "b*": 0, "C*": 2}, "sunlight_absorbed_by_an_opaque_piece_percent": 49, "daylight_through_a_10_nm_film_percent": 34, "width_of_hyperbolic_range_eV": 0.0, "absorption_of_a_small_sphere_in_water_um2_per_um3": {"400 to 700 nm": 26, "700 to 1350 nm": 5.6}, "mean_interband_ε2_from_800_to_2500_nm": 19}, "ground_state": {"method": "r²SCAN", "program": "dft", "energy_above_hull_meV_per_atom": 111, "magnetic_order": "antiferromagnetic"}, "notes_on_the_results": {"notes": ["The free electrons' plasma energy is 3.23 eV (2.6 across c and 4.2 along c). The plasmon is given for light polarised along c, where the crystal conducts best. That polarisation's ε₁ first rises through zero at 3.51 eV, but with an ε₂ of 4.8 that is too damped to count as a plasmon. With such a loss a zero counts only if its width is under a fifth of its energy, and this one's width is 1.25 eV. The lowest zero that is sharp, or has little loss, is the plasmon at 6.49 eV. By axis, the lowest plasmons are: none under 8 eV (a zero at 0.66 eV is too damped) across c and 6.49 eV (a zero at 3.51 eV is too damped) along c.", "For light polarised along c, the ε₂ of the transitions between bands is already over 1 at 0.3 eV, the lowest energy that is looked at, so no onset is given. A clear window, in which it stays under 1 just above the plasmon, is looked for only where the plasmon lies under 5 eV.", "At 633 nm, by axis, ε is 6.4 + 16i across c and −6.2 + 6.2i along c. Depending on the polarisation, it reflects 45% across c and 62% along c, a contrast of 17 points.", "Between 0.5 and 5 eV, a small sphere of it in water absorbs with its most prominent peak at 4.29 eV, where its cross-section for each volume is 89 μm² per μm³ and ε is −1.4 + 3.8i. The sphere's plasmon needs ε₁ near −3.5 and a small ε₂.", "From 0.67 eV to 2.41 eV, ε₁ is negative for one polarisation and positive for another, and that is the widest of several such stretches. But to count as hyperbolic it has to be larger in size than ε₂ in both, and no such range is 0.05 eV wide. Within that stretch it comes nearest at 1.16 eV, where ε is 10 + 10i across c and −27 + 16i along c.", "The remaining notes are on the crystal's structure and ground state.", "DFT often gives a metal weak moments that the real one lacks, so this one's may not be real."]}, "run_times": {"this_property": ["r²SCAN single point with independent-particle optics (10 atoms, 504 k-points, 252-point k-mesh for the optics, 146 bands, k·p interpolation between the k-points, spin-polarised): 4.2 min on 4 vCPUs (Intel Xeon)."]}}